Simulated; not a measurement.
{"formula": "Tl2AgBrCl3", "space_group": "Amm2", "property": "refractive index and optical absorption", "method": {"name": "r²SCAN+rVV10 by independent particles, moved to HSE06's gap, without excitons, local fields, phonons or spin–orbit coupling", "program": "dft", "known_error": "We have no test on magnets, and in our tests on 54 other crystals with direct gaps over 1.2 eV, it missed the refractive index measured below the gap by 3% on average."}, "notes": ["The onsets share the error of HSE06's gap. We have no test on such magnets, and in our tests on 44 magnetic insulators of 3d metals HSE06 missed the measured gap by 0.7 eV on average.", "The remaining notes are on the crystal's structure and ground state.", "Without a U, the gap in r²SCAN+rVV10 of a compound with moments on an open d shell can be several times too narrow.", "r²SCAN+rVV10 can choose the wrong magnetic order, or give one to a crystal that really has none."], "caution": "Some of these results are doubtful; see the notes after them.", "structure": {"cell": {"a": 4.069, "b": 10.519, "c": 10.141}, "sites": [["Tl", "4d", 0, 0.241, 0], ["Ag", "2b", 0.5, 0, 0.2525], ["Br", "2b", 0.5, 0, 0.5053], ["Cl", "2b", 0.5, 0, 0.01], ["Cl", "4e", 0.5, 0.2317, 0.2516]], "relaxed_in": "r²SCAN+rVV10", "starting_structure": "a calculated one from the Open Quantum Materials Database"}, "values": {"refractive_index_at_long_wavelengths": 2.4, "electronic_permittivity": 5.74, "refractive_index_at_589_nm": 2.14, "refractive_index_at_589_nm_by_polarisation": {"along a": 1.99, "along b": 2.21, "along c": 2.23}, "birefringence_at_long_wavelengths": 0.639, "birefringence_at_589_nm": 0.234, "abbe_number": null, "onset_of_direct_absorption_at_1_per_μm_eV": 1.16, "onset_above_band_gap_eV": 0.22, "onset_of_direct_absorption_at_10_per_μm_eV": 1.19, "direct_absorption_at_589_nm_per_μm": 1.1, "efficiency_of_an_ideal_solar_cell_0.5_μm_thick_by_direct_absorption_percent": 22.8}, "ground_state": {"method": "r²SCAN+rVV10", "program": "dft", "energy_above_hull_meV_per_atom": 83, "magnetic_order": "antiferromagnetic"}, "notes_on_the_results": {"notes": ["Every transition is moved up by 0.58 eV, which makes the least direct gap 1.02 eV, as in HSE06. The band gap in HSE06 is 0.94 eV, and without phonons nothing is absorbed between the two.", "The transition across r²SCAN+rVV10's least direct gap is forbidden or nearly so: its Kane energy 2|p|²/m is under 0.01 eV. No transition at that point up to 3.0 eV higher has a mean Kane energy of 1 eV.", "The polarisations' onsets lie close together: their spread, from where one reaches 1 per μm to where all do, is 0.04 eV.", "Up to 8 eV, the mean ε₂, smoothed by 0.1 eV, has peaks of 9.1 at 1.3 eV, 3.0 at 2.7 eV, 2.9 at 3.8 eV and 6.3 at 6.2 eV.", "Light of 589 nm lies above the direct gap, so the index there is the real part of a complex one, which we haven't tested and which can change fast with the wavelength. The mean index rises by 0.5694 from 656 to 486 nm, for an Abbe number of 2.0, which doesn't count, since the crystal absorbs at or near those wavelengths.", "Sunlight (AM1.5G) offers 51.5 mA/cm² above the band gap of 0.94 eV, of which a film 500 nm thick on a mirror, with no reflection at its front, absorbs 38.4 by direct transitions. With only the radiative loss of a perfect absorber with that gap, a film's efficiency would be 22.8%. That is as uncertain as the absorption near the edge.", "The shift exceeds the gap that it corrects, so the strength of the absorption near the edge is uncertain. Where that absorption is strong, the index is uncertain too, even at long wavelengths. In a magnet one shift for all transitions is crude, and those within an ion's own shell, which colour many such crystals, are missing. If p, d or f levels of Tl form a band edge, spin–orbit coupling mixes them, which can brighten a weak or forbidden transition, though not one that parity forbids."]}, "run_times": {"this_property": ["HSE06 single point with band energies (14 atoms, 3×3×3 k-mesh, bands at 5 k-points, spin-polarised): 82 s on 16 vCPUs (Intel Xeon).", "HSE06 single point with band energies (14 atoms, 3×3×3 k-mesh, bands at 5 k-points, spin-polarised): 55 s on 32 vCPUs (Intel Xeon).", "PBEsol+U single point, 2 runs (14 atoms, 2×2×2 k-mesh, spin-polarised): 6 to 8 s each on 4 vCPUs (Intel Xeon).", "PBEsol+U search for the lowest filling of the orbitals (14 atoms, 2×2×2 k-mesh, spin-polarised, light settings): 8 s on 4 vCPUs (Intel Xeon).", "r²SCAN+rVV10 single point with independent-particle optics (14 atoms, 96 k-points, 48-point k-mesh for the optics, 149 bands, k·p interpolation between the k-points, spin-polarised): 71 s on 16 vCPUs (Intel Xeon).", "r²SCAN+rVV10 single point with independent-particle optics (14 atoms, 96 k-points, 1 k-point for the optics, 19 empty bands, spin-polarised): 48 s on 16 vCPUs (Intel Xeon).", "Together these used 84 vCPU-minutes."]}}